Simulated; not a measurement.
{"formula": "Y4NpP5", "space_group": "Immm", "property": "relaxed structure and formation energy", "method": {"name": "r²SCAN", "program": "dft", "known_error": "On compounds of Pa to Cm in our tests, with or without rVV10, it missed over 50 measured formation enthalpies by 0.07 to 0.08 eV per atom and 147 volumes by 2.2% on average."}, "notes": ["A learned potential took the relaxation's first steps, and DFT finished it. No distortion of lower symmetry was looked for, except any that an order of spins or orbitals brings, so the crystal may be unstable against one.", "The values with spin–orbit coupling rest on a further run, with no atom moved and the spins started along c. All the others leave it out. With Pa to Cm we haven't tested the coupling's effect on the formation energy against measurement, and it can differ much between functionals and between programs.", "The hull is built from a list of measured and predicted phases of these elements, in the same method. Most of those were relaxed by a learned potential and then loosely by DFT, which in a few left the potential's cell as it was.", "In our tests the cohesive energies of 22 transition metals missed by 0.4 eV per atom on average, and a compound carries its elements' errors in proportion.", "In our tests the cohesive energies of Th to Cm missed by up to 1 eV per atom.", "The states at the Fermi level are averaged over about 0.1 eV.", "A label such as Y1 counts that element's sites, in the structure's order.", "Our list of phases has no other structure of this formula, so none was compared.", "A partly filled 5f shell has several states in r²SCAN, and a calculation can end in one that is up to 0.1 eV per atom above the lowest, with another gap and another ranking of the magnetic orders. In our tests, r²SCAN's volumes for metals with moments on uranium, plutonium or americium ran from 6% too small to 15% too large.", "The moments on neptunium are the spins alone, without the orbital moment, which opposes the spin and is usually as large or larger. The real moments on neptunium, and their order, may be quite different, and in many such metals they vanish.", "Neptunium has no stable isotope, so this crystal is radioactive.", "r²SCAN can give a metal moments that are too large, or that the real one lacks, and can choose the wrong order."], "structure": {"cell": {"a": 4.018, "b": 5.701, "c": 20.18}, "sites": [["Y", "4i", 0, 0, 0.2012], ["Y", "4i", 0, 0, 0.3988], ["Np", "2a", 0, 0, 0], ["P", "2d", 0.5, 0, 0.5], ["P", "4j", 0.5, 0, 0.1004], ["P", "4j", 0.5, 0, 0.2998]], "relaxed_in": "r²SCAN", "before_relaxation": {"source": "a calculated one from the Alexandria database", "space_group": "Immm", "cell": {"a": 3.999, "b": 5.648, "c": 20.029}, "sites": [["Y", "4i", 0, 0, 0.2009], ["Y", "4i", 0, 0, 0.3989], ["Np", "2a", 0, 0, 0], ["P", "2d", 0.5, 0, 0.5], ["P", "4j", 0.5, 0, 0.0971], ["P", "4j", 0.5, 0, 0.2994]]}}, "values": {"formation_energy_eV_per_atom": -1.808, "energy_above_hull_meV_per_atom": 0, "cohesive_energy_eV_per_atom": 5.58, "band_gap_eV": 0.0, "states_at_fermi_level_per_eV_per_atom": 0.11, "unenhanced_sommerfeld_coefficient_mJ_per_K2_per_mol_of_atoms": 0.26, "density_g_per_cm3": 5.37, "volume_Å3_per_atom": 23.11, "magnetic_order": "antiferromagnetic", "kind_of_order_is_decided_in_this_method": true, "net_moment_μB_per_formula_unit": 0.0, "formation_energy_with_spin_orbit_eV_per_atom": -1.799, "band_gap_with_spin_orbit_eV": 0.0, "states_at_fermi_level_with_spin_orbit_per_eV_per_atom": 0.13, "dimensions_of_bonding": 3, "is_polar": false, "nearest_neighbours_Å": {"Y–P": 2.83, "Np–P": 2.85}, "neighbours": {"Y1": "6 P (2 at 2.83, 2 at 2.85 and 2 at 2.86 Å) [YP₆ octahedron]", "Y2": "6 P (2 at 2.83, 2 at 2.85 and 2 at 2.86 Å) [YP₆ octahedron]", "Np": "6 P at 2.85 Å [NpP₆ octahedron]", "P1": "2 Np at 2.85 Å and 4 Y at 2.86 Å", "P2": "4 Y (2 at 2.85 and 2 at 2.86 Å) and 2 Np at 2.85 Å", "P3": "6 Y (4 at 2.83 and 2 at 2.85 Å)"}, "shortest_distances_of_other_pairs_Å": {"Y–Y": 3.99}, "lowest_mixture_of_other_formulas": [{"formula": "YP", "space_group": "Fm-3m", "share_of_atoms": 0.8, "formation_energy_eV_per_atom": -1.872, "structure_is_from": "the Materials Project"}, {"formula": "NpP", "space_group": "Fm-3m", "share_of_atoms": 0.2, "formation_energy_eV_per_atom": -1.476, "structure_is_from": "the Materials Project"}], "energy_above_that_mixture_meV_per_atom": -15}, "notes_on_the_results": {"notes": ["Through its 6 P, Y1 shares edges with 11 Y and 1 Np, and corners with 4 Y (Y–P–Y 179 to 180°) and 2 Np. Through its 6 P, Y2 shares edges with 8 Y and 4 Np, and corners with 6 Y (Y–P–Y 179 to 180°). Through its 6 P, Np shares edges with 10 Y and 2 Np, and corners with 4 Y and 2 Np (Np–P–Np 180°).", "The formation energy is relative to hcp Y (ferromagnetic in r²SCAN, unlike the real metal; the moments lower that metal by about 40 meV per Y atom), α-Np and black P (measured enthalpies usually start from red P or else from white P, which lies higher).", "Its electrons could fill whole bands, but these overlap the next by at least 0.72 eV. DFT can miss strong correlation in the 5f bands of neptunium, so the real states at the Fermi level may be quite different."]}, "run_times": {"relaxation_and_ground_state": ["The learned potential PET-OMat, first guess at the structure, which DFT may not use (10 atoms): 11 s on 4 vCPUs (AMD EPYC).", "r²SCAN single point, 4 runs (10 atoms, spin-polarised): from 41 s (40 k-points) to 84 s (196 k-points, light settings) on 4 vCPUs (Intel Xeon), summing to 4.4 min.", "r²SCAN single point, 7 runs (spin-polarised): from 21 s (20 atoms, 100 k-points, light settings) to 56 s (20 atoms, 98 k-points, light settings) on 16 vCPUs, summing to 4.0 min.", "r²SCAN relaxation, 2 runs (spin-polarised, 6 steps): 2.1 min (10 atoms, 160 k-points) and 9.8 min (20 atoms, 108 k-points) on 16 vCPUs (Intel Xeon).", "r²SCAN single point with band energies (20 atoms, 192 k-points, bands at 138 k-points, spin-polarised): 2.0 min on 16 vCPUs (Intel Xeon).", "r²SCAN single point with density of states (20 atoms, 60 k-points, 480-point k-mesh for the density of states, spin-polarised): 29 s on 16 vCPUs (AMD EPYC).", "r²SCAN+SOC single point with density of states (20 atoms, 60 k-points, 480-point k-mesh for the density of states): 20 min on 16 vCPUs (Intel Xeon).", "Together these used 11 vCPU-hours."]}}